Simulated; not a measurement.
{"material": "amorphous SiO₂/largely crystalline HfO₂ with an oxide layer of 75% Ce and 25% Lu", "family": "dipole layers between amorphous silica and largely crystalline hafnia", "design": {"dopant": "Lu", "codopant": "Ce", "share": 75}, "added_cations_1e14_per_cm2": {"Ce": 5.44, "Lu": 1.81}, "method": "Learned potentials made this structure. NEP89 quenched the two films, and PET-MAD relaxed them, and then, with every mass set to 25 u, melted the middle of the stack at 5000 K, held it at 3200 K for 4.5 ps, cooled it to 1400 K in 9 ps and then to 100 K, and relaxed it. r²SCAN at 500 eV (PAW, Γ point, dipole correction) then relaxed it for up to 12 steps, towards 0.12 eV/Å. Atoms tagged 0 stayed where the potentials put them, and those tagged 2 moved as one body. The undoped stacks' and crystalline oxides' values were calculated beforehand in the DFT code, with the same PAW files. A threshold shift is the vacuum step of a blank, which is the same stack with a layer of HfO₂, less this stack's.", "check_against_measurements": "This method missed its check: for six elements, differences between mean shifts were 0.32 V off, where 0.25 was allowed and predicting no change gives 0.44. That supports a large change's direction, and not its size. The other quantities are unchecked. No measured shift was compared for Ce. No measured shift was compared for Lu.", "limits": "There is no silicon channel, gate metal or fixed charge, and the layer was put at the interface by hand. The potentials have no explicit long-range electrostatics. PET-MAD's energies favour large dipoles more than r²SCAN's do, so it probably exaggerates differences between layers. The slab's free faces can set its gap. The melt's height is fixed by an assumed volume for each oxide, which the added thickness mostly repeats.", "note": "This is one small glass. Its step scatters from glass to glass by 0.6 to 1.2 V, depending on the layer, so only the mean of many is a prediction. A state's shares are as the DFT code divides it among the atoms, and another division would give other shares.", "zero_of_the_shifts": "The blank only adds HfO₂ to HfO₂, which should shift nothing, yet its vacuum step lies 0.26 ± 0.05 V from that of the stack with no layer, for an unknown cause. So the zero of these shifts is unsure by about that much, and those from the blank were mostly more negative than the measured ones.", "threshold_shift_of_all_cells_V": {"mean": -0.427, "standard_error": 0.062, "cells": 127, "mean_from_the_stack_with_no_layer": -0.159}, "r2SCAN": {"vacuum_step_hafnia_less_silica_eV": -1.482, "slab_gap_eV": 1.413, "highest_filled_state_shares": {"Si": 0.03, "O": 0.9, "Hf": 0.01, "Ce": 0.0, "Lu": 0.06}, "lowest_empty_state_shares": {"Si": 0.0, "O": 0.04, "Hf": 0.0, "Ce": 0.96, "Lu": 0.0}, "threshold_shift_V": 0.52, "largest_force_left_eV_per_angstrom": 0.031, "dopants": {"Ce": {"effective_coordination_number": 5.18, "oxygen_bond_angstrom": 2.244, "share_of_its_oxygens_on_Si": 0.29, "share_of_its_oxygens_on_Hf": 0.61}, "Lu": {"effective_coordination_number": 5.67, "oxygen_bond_angstrom": 2.225, "share_of_its_oxygens_on_Si": 0.5, "share_of_its_oxygens_on_Hf": 0.42}}, "Si_O_Si_bridges": 44, "oxygens_on_one_Si": 8, "O_O_bonds": 0}, "structure_from_the_learned_potentials": {"cell_angstrom": [10.5, 10.5, 29.0], "elements": "Si O Si O O Si Si O Si O O O O Si O Si O O O O Si O Si O O Si Si Si O O O O Si O O Si O O O Si O O O Si O Si O O O O O O O Si Si O O O O O O O Si Si Si O Si O O Si O O Hf Hf Hf Hf Hf O O O Hf Hf O Hf Hf O O O O O O Hf O O O O O O Hf Hf O Hf O O O O O O Hf O O O Hf O Hf O Hf Hf O O O O O Hf O Hf O O O O O Hf Hf O Hf Hf O O O O O O O O Ce O Ce O Ce O Ce Ce O O O O O O O O O O O Ce Lu O Lu", "tags": "11110010100100000000010111100001010100101010001010110011000111111111001122212222211122112112121211111212111212122212112122121212122112212111212211111111111111111111111", "positions_angstrom": [[7.146, 4.775, 8.905], [2.428, 1.414, 11.762], [0.401, 8.493, 14.134], [0.664, 7.204, 15.093], [0.617, 8.298, 5.548], [5.634, 7.336, 8.229], [5.549, 3.773, 11.272], [6.863, 6.361, 8.678], [9.831, 8.306, 11.31], [8.092, 10.269, 7.625], [0.619, 5.64, 5.684], [5.08, 8.086, 9.528], [3.835, 1.949, 5.058], [0.667, 4.243, 6.514], [4.625, 6.351, 7.403], [8.202, 0.136, 6.03], [4.425, 3.103, 7.299], [7.179, 9.641, 5.218], [0.771, 4.534, 8.113], [8.822, 2.155, 8.259], [4.677, 1.736, 8.138], [5.971, 3.96, 9.69], [8.435, 2.931, 6.892], [2.587, 8.863, 9.276], [9.467, 4.952, 12.468], [3.24, 5.9, 11.425], [3.844, 1.238, 10.947], [1.352, 7.004, 6.144], [7.817, 1.752, 5.907], [5.42, 7.312, 5.057], [9.778, 3.491, 6.192], [0.084, 8.532, 9.874], [3.579, 0.453, 5.701], [4.93, 2.272, 11.564], [2.006, 3.444, 6.081], [3.808, 8.669, 10.332], [9.753, 10.49, 5.55], [1.272, 7.04, 7.778], [4.19, 4.553, 16.355], [5.799, 8.831, 5.623], [4.165, 10.133, 10.995], [2.869, 7.014, 5.596], [1.253, 3.369, 10.419], [7.788, 0.97, 8.673], [6.238, 1.427, 8.462], [0.658, 9.84, 6.046], [8.409, 4.724, 9.92], [2.009, 0.063, 5.491], [0.216, 5.774, 10.323], [0.725, 9.852, 7.655], [7.953, 0.774, 10.264], [9.656, 4.607, 15.141], [3.978, 0.544, 7.279], [3.627, 3.347, 5.904], [1.048, 2.353, 11.634], [2.704, 5.483, 9.907], [5.976, 8.555, 7.216], [4.214, 4.76, 5.305], [7.401, 4.099, 7.415], [0.899, 2.876, 13.161], [2.263, 5.538, 12.609], [3.719, 1.76, 9.434], [9.262, 5.59, 10.994], [1.27, 4.784, 9.631], [8.905, 0.722, 11.593], [6.817, 3.863, 12.25], [1.137, 8.54, 8.642], [8.732, 7.126, 11.124], [4.566, 9.791, 5.14], [4.319, 6.324, 5.8], [8.431, 1.366, 13.007], [4.599, 5.028, 11.608], [6.777, 4.347, 22.412], [9.364, 2.594, 23.51], [4.114, 9.596, 23.503], [2.785, 4.476, 17.792], [9.366, 9.594, 23.508], [8.218, 0.848, 23.936], [5.368, 6.095, 21.927], [2.646, 6.096, 22.123], [1.53, 4.347, 22.414], [5.229, 6.157, 19.782], [4.668, 7.616, 15.498], [0.029, 2.656, 19.85], [9.364, 6.093, 23.51], [5.408, 4.35, 23.887], [9.333, 5.519, 17.927], [3.893, 2.587, 17.928], [0.158, 7.849, 23.876], [1.493, 6.089, 18.316], [4.013, 4.41, 19.639], [1.531, 7.847, 22.406], [6.445, 7.851, 20.259], [8.216, 4.347, 23.938], [6.554, 2.618, 18.236], [0.157, 4.342, 23.884], [7.164, 7.64, 16.365], [1.257, 0.894, 20.193], [2.6, 7.799, 18.72], [5.093, 2.648, 19.745], [6.505, 4.336, 20.298], [6.78, 7.842, 22.408], [1.257, 9.405, 18.25], [2.643, 2.599, 22.126], [6.565, 0.861, 20.27], [3.588, 0.629, 16.125], [9.465, 9.01, 14.765], [0.119, 2.589, 21.928], [7.86, 4.309, 18.71], [7.898, 6.093, 22.116], [6.498, 4.606, 15.267], [5.365, 2.605, 21.927], [6.781, 0.847, 22.408], [2.643, 9.598, 22.115], [10.47, 9.541, 19.808], [5.407, 0.848, 23.875], [7.788, 0.87, 18.507], [5.239, 9.54, 19.823], [8.217, 7.84, 23.936], [8.419, 2.5, 15.687], [7.893, 2.599, 22.122], [2.967, 7.851, 23.933], [9.135, 2.67, 18.23], [4.114, 2.598, 23.513], [4.026, 6.449, 17.996], [1.528, 0.847, 22.409], [6.356, 9.94, 18.178], [2.967, 0.845, 23.934], [1.23, 7.8, 20.313], [0.116, 9.598, 21.923], [5.408, 7.847, 23.879], [5.593, 6.05, 16.339], [10.289, 3.223, 16.499], [2.967, 4.35, 23.943], [4.116, 6.097, 23.512], [10.476, 5.984, 19.703], [5.366, 9.593, 21.92], [6.478, 5.713, 18.16], [1.2, 4.337, 20.302], [9.204, 4.356, 20.192], [0.123, 6.092, 21.929], [1.233, 2.846, 18.18], [0.157, 0.842, 23.882], [7.89, 9.594, 22.126], [5.201, 2.602, 15.846], [9.068, 9.629, 11.807], [2.133, 1.27, 14.401], [3.933, 7.818, 20.186], [5.319, 9.415, 16.228], [1.448, 9.748, 14.156], [9.138, 7.852, 16.826], [2.584, 0.812, 18.184], [9.477, 7.913, 19.12], [9.257, 0.671, 19.842], [1.57, 4.199, 16.041], [3.885, 9.328, 18.134], [4.047, 0.853, 19.844], [8.808, 10.159, 17.202], [6.449, 0.538, 15.452], [0.293, 7.942, 12.58], [3.905, 2.511, 14.322], [0.394, 1.48, 15.735], [10.348, 1.362, 11.208], [8.15, 3.764, 13.852], [0.946, 5.251, 14.14], [3.485, 7.53, 11.428], [8.659, 0.489, 15.087]]}, "structure_after_r2SCAN": {"cell_angstrom": [10.5, 10.5, 29.0], "elements": "Si O Si O O Si Si O Si O O O O Si O Si O O O O Si O Si O O Si Si Si O O O O Si O O Si O O O Si O O O Si O Si O O O O O O O Si Si O O O O O O O Si Si Si O Si O O Si O O Hf Hf Hf Hf Hf O O O Hf Hf O Hf Hf O O O O O O Hf O O O O O O Hf Hf O Hf O O O O O O Hf O O O Hf O Hf O Hf Hf O O O O O Hf O Hf O O O O O Hf Hf O Hf Hf O O O O O O O O Ce O Ce O Ce O Ce Ce O O O O O O O O O O O Ce Lu O Lu", "tags": "11110010100100000000010111100001010100101010001010110011000111111111001122212222211122112112121211111212111212122212112122121212122112212111212211111111111111111111111", "positions_angstrom": [[7.111, 4.767, 8.882], [2.371, 1.255, 11.657], [0.384, 8.121, 13.972], [0.559, 6.8, 14.918], [0.617, 8.298, 5.548], [5.634, 7.336, 8.229], [5.5, 3.766, 11.193], [6.863, 6.361, 8.678], [9.803, 8.139, 11.208], [8.092, 10.269, 7.625], [0.619, 5.64, 5.684], [5.049, 8.055, 9.53], [3.835, 1.949, 5.058], [0.667, 4.243, 6.514], [4.625, 6.351, 7.403], [8.202, 0.136, 6.03], [4.425, 3.103, 7.299], [7.179, 9.641, 5.218], [0.771, 4.534, 8.113], [8.822, 2.155, 8.259], [4.677, 1.736, 8.138], [5.883, 3.974, 9.612], [8.435, 2.931, 6.892], [2.537, 8.857, 9.335], [9.48, 4.764, 12.415], [3.223, 5.864, 11.428], [3.838, 1.182, 10.922], [1.352, 7.004, 6.144], [7.817, 1.752, 5.907], [5.42, 7.312, 5.057], [9.778, 3.491, 6.192], [-0.003, 8.434, 9.772], [3.579, 0.453, 5.701], [4.87, 2.278, 11.532], [2.006, 3.444, 6.081], [3.786, 8.632, 10.345], [9.753, 10.49, 5.55], [1.272, 7.04, 7.778], [4.088, 3.833, 16.149], [5.799, 8.831, 5.623], [4.207, 10.088, 11.004], [2.869, 7.014, 5.596], [1.254, 3.291, 10.368], [7.788, 0.97, 8.673], [6.238, 1.427, 8.462], [0.658, 9.84, 6.046], [8.376, 4.628, 9.883], [2.009, 0.063, 5.491], [0.189, 5.693, 10.32], [0.725, 9.852, 7.655], [7.902, 0.677, 10.244], [9.53, 4.261, 15.03], [3.978, 0.544, 7.279], [3.627, 3.347, 5.904], [1.019, 2.205, 11.505], [2.694, 5.444, 9.913], [5.976, 8.555, 7.216], [4.214, 4.76, 5.305], [7.401, 4.099, 7.415], [0.824, 2.68, 13.039], [2.25, 5.424, 12.59], [3.704, 1.718, 9.421], [9.234, 5.458, 10.973], [1.268, 4.737, 9.625], [8.901, 0.552, 11.506], [6.838, 3.825, 12.067], [1.123, 8.524, 8.619], [8.669, 6.981, 11.112], [4.566, 9.791, 5.14], [4.319, 6.324, 5.8], [8.388, 1.152, 12.921], [4.611, 5.037, 11.615], [6.506, 3.555, 22.123], [9.094, 1.802, 23.221], [3.843, 8.804, 23.214], [2.63, 3.722, 17.538], [9.096, 8.802, 23.219], [7.947, 0.056, 23.647], [5.097, 5.303, 21.638], [2.375, 5.304, 21.834], [1.26, 3.555, 22.125], [5.027, 5.392, 19.501], [4.455, 6.964, 15.271], [-0.193, 1.86, 19.572], [9.093, 5.301, 23.221], [5.137, 3.558, 23.598], [9.282, 4.478, 17.658], [3.682, 1.851, 17.685], [-0.113, 7.057, 23.587], [1.329, 5.312, 18.055], [3.785, 3.67, 19.386], [1.26, 7.055, 22.118], [6.214, 7.078, 19.959], [7.945, 3.555, 23.649], [6.319, 1.842, 17.974], [-0.114, 3.55, 23.595], [7.017, 6.925, 15.99], [0.997, 0.096, 19.877], [2.39, 7.039, 18.424], [4.838, 1.882, 19.481], [6.251, 3.542, 20.013], [6.509, 7.05, 22.119], [1.04, 8.639, 17.946], [2.373, 1.807, 21.838], [6.302, 0.073, 19.977], [3.467, -0.023, 15.897], [9.402, 8.609, 14.519], [-0.152, 1.797, 21.639], [7.644, 3.488, 18.472], [7.627, 5.301, 21.827], [6.314, 3.999, 15.002], [5.094, 1.813, 21.638], [6.51, 0.055, 22.12], [2.372, 8.806, 21.826], [10.245, 8.732, 19.514], [5.136, 0.056, 23.586], [7.55, 0.085, 18.266], [5.004, 8.759, 19.522], [7.947, 7.048, 23.647], [8.199, 2.111, 15.565], [7.622, 1.807, 21.833], [2.696, 7.059, 23.644], [8.901, 1.823, 18.032], [3.843, 1.806, 23.224], [3.872, 5.723, 17.722], [1.257, 0.055, 22.12], [6.146, 9.139, 17.87], [2.696, 0.053, 23.645], [0.982, 7.015, 20.016], [-0.155, 8.806, 21.634], [5.137, 7.055, 23.59], [5.43, 5.405, 16.103], [10.051, 2.787, 16.358], [2.696, 3.558, 23.655], [3.845, 5.305, 23.223], [10.281, 5.168, 19.425], [5.096, 8.801, 21.631], [6.352, 4.975, 17.895], [0.962, 3.546, 20.018], [8.945, 3.581, 19.97], [-0.148, 5.3, 21.64], [1.02, 2.116, 17.91], [-0.113, 0.05, 23.593], [7.619, 8.802, 21.837], [5.18, 1.959, 15.68], [9.084, 9.475, 11.747], [1.96, 0.937, 14.266], [3.691, 7.057, 19.903], [5.065, 8.794, 15.904], [1.448, 9.338, 14.091], [8.988, 7.285, 16.434], [2.371, 0.049, 17.895], [9.291, 7.106, 18.697], [8.981, -0.204, 19.596], [1.448, 3.507, 15.78], [3.667, 8.576, 17.818], [3.796, 0.071, 19.553], [8.63, 9.466, 16.917], [6.343, 0.0, 15.31], [0.334, 7.718, 12.389], [3.842, 1.854, 14.119], [0.105, 0.999, 15.436], [10.311, 1.226, 11.082], [8.077, 3.444, 13.684], [0.853, 4.79, 13.95], [3.462, 7.495, 11.451], [8.573, 0.088, 14.911]]}, "run_times": ["melt and quench of 2 cells with the learned potential PET-MAD, 64 runs (167 atoms): 2,022 to 11,481 s each on 4 vCPUs (AMD EPYC, Intel Xeon).", "r²SCAN relaxation, 128 runs (167 atoms): 419 to 11,751 s each on 16 vCPUs (AMD EPYC, Intel Xeon).", "HSE06 single point, 4 runs (167 atoms): 603 to 1,278 s each on 16 vCPUs (AMD EPYC, Intel Xeon)."]}